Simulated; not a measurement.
{"formula": "TiIrAs", "space_group": "F-43m", "property": "elastic stiffness", "method": {"name": "r²SCAN, from the stresses under strains of about 1% with the atoms relaxed, at 0 K", "program": "dft", "known_error": "In our tests of r²SCAN on semiconductors and insulators without moments, the bulk modulus was typically 6% from the measured one (167 crystals), and the shear modulus 4%, mostly too high (57)."}, "notes": ["The constants are the independent ones, in Voigt's notation.", "The first three moduli are a polycrystal's, as Hill's means of Reuss's and Voigt's bounds, and they give the sound speeds and the Debye temperature. The hydrostatic bulk modulus is a single crystal's, in the limit of zero pressure. The minimum conductivity is Cahill's estimate of what vibrations alone would carry in the same solid fully disordered, at high temperature, and isn't the crystal's.", "An elastically stable crystal can still have unstable vibrations.", "The values leave out spin–orbit coupling.", "The remaining notes are on the crystal's structure and ground state.", "The gap in r²SCAN is typically 20 to 30% too narrow, by our tests.", "With spin–orbit coupling a gap in r²SCAN is usually too narrow, so it needn't be nearer the real one than the gap without."], "values": {"bulk_modulus_GPa": 185, "shear_modulus_GPa": 69.8, "young_modulus_GPa": 186, "poisson_ratio": 0.33, "elastically_stable": true, "elastic_constants_GPa": {"C11": 254, "C12": 150, "C44": 84.8}, "density_g_per_cm3": 10.2, "hydrostatic_bulk_modulus_GPa": 185, "bulk_modulus_bounds_GPa": [185, 185], "shear_modulus_bounds_GPa": [67.8, 71.7], "universal_anisotropy_index": 0.29, "bulk_over_shear_modulus": 2.65, "young_moduli_along_x_y_z_GPa": [143, 143, 143], "linear_compressibilities_along_x_y_z_per_TPa": [1.8, 1.8, 1.8], "longitudinal_sound_speed_km_per_s": 5.22, "transverse_sound_speed_km_per_s": 2.62, "mean_sound_speed_km_per_s": 2.94, "debye_temperature_K": 339, "minimum_lattice_thermal_conductivity_W_per_m_K": 0.88}, "structure": {"cell": {"a": 5.901}, "sites": [["Ti", "4a", 0, 0, 0], ["Ir", "4c", 0.25, 0.25, 0.25], ["As", "4b", 0.5, 0.5, 0.5]], "relaxed_in": "r²SCAN", "starting_structure": "a calculated one from the Open Quantum Materials Database"}, "ground_state": {"method": "r²SCAN", "program": "dft", "energy_above_hull_meV_per_atom": 0, "magnetic_order": "none"}, "run_times": {"this_property": ["r²SCAN relaxation in a fixed cell for the elastic constants, 2 runs (3 atoms, 7×7×7 k-mesh, 4 steps): 15 to 16 s each on 4 vCPUs (AMD EPYC)."]}}